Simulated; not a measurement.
{"formula": "BaAgTeF", "space_group": "P4/nmm", "property": "point defect", "of": {"defect": "Dy on Ag's site"}, "method": {"name": "HSE06 supercell at one k-point, with the atoms held where r²SCAN+rVV10 left them after a search in PBEsol, and corrected for its size, with the 4f electrons of Dy held in the core, as many as Dy³⁺ has", "program": "VASP 6.6.1, with our DFT code for the band gap and the permittivities, and pydefect 0.10.1 for the correction", "known_error": "This sort of defect wasn't checked systematically, but donors' levels deeper than 0.1 eV were 0.3 eV from measured ones on average, and anion vacancies' 0.5 eV; any level at which the 4f shell of Dy gains or loses an electron is missing, and so is any charge that needs one."}, "notes": ["Charges from +2 to −4 were calculated, in a supercell of 48 atoms whose images lie 10.1 Å apart. There, at one mean-value k-point, away from Γ, VASP relaxed 26 defect structures with PBEsol, and then, with r²SCAN+rVV10, the best at each charge that the defect held. A relaxation stops, often at its first step in the second functional, once it is predicted to gain under 4 meV more in the first or 8 meV in the second, and that gain is counted. One that runs out of steps may have up to 50 meV left. The size correction (after Kumagai and Oba) uses a static permittivity of 12.3 to 13.2 by axis.", "The 4f electrons of Dy are held in the core, so any band edge, level or trapping that they would bring is left out.", "Only the nearest neighbours are listed, so longer bonds may be left out.", "The remaining notes are on the crystal's structure and ground state.", "r²SCAN+rVV10 puts Cu's and Ag's filled d levels too high, so such a compound's gap is typically 0.6 to 1.1 eV too narrow, and can close.", "With spin–orbit coupling a gap in r²SCAN+rVV10 is usually too narrow, so it needn't be nearer the real one than the gap without."], "caution": "Some of these results are doubtful; see the notes after them.", "values": {"host_band_gap_eV": 2.52, "stable_charges": [2, 1, 0, -1], "transition_levels": [{"charges": "+2/+1", "above_valence_band_eV": 1.7, "below_conduction_band_eV": 0.82}, {"charges": "+1/0", "above_valence_band_eV": 1.86, "below_conduction_band_eV": 0.66}, {"charges": "0/-1", "above_valence_band_eV": 2.26, "below_conduction_band_eV": 0.26}]}, "structure": {"origin_choice": 2, "cell": {"a": 4.529, "c": 9.544}, "sites": [["Ag", "2a", 0.75, 0.25, 0], ["Ba", "2c", 0.25, 0.25, 0.3538], ["Te", "2c", 0.25, 0.25, 0.8129], ["F", "2b", 0.75, 0.25, 0.5]], "relaxed_in": "r²SCAN+rVV10", "starting_structure": "a calculated one from the Materials Project"}, "ground_state": {"method": "r²SCAN+rVV10", "program": "our DFT code", "energy_above_hull_meV_per_atom": 0, "magnetic_order": "none"}, "notes_on_the_results": {"notes": ["VASP then ran HSE06 on six of the defect's structures and on the perfect cell, with the atoms held. Those are the states that were stable in r²SCAN or might become so, and the hybrid hasn't tested any other charge. The valence-band top is the perfect cell's highest level, moved by r²SCAN's step from its k-point to the true top, and the gap of 2.5 eV is HSE06's by our DFT code. These values leave out spin–orbit coupling, which narrows the ground state's gap by 0.20 eV.", "As the Fermi level rises through the gap, the defect's charge goes from +2 to +1, then 0, then −1. (+2/+1) lies 1.70 eV above the valence-band top and 0.82 eV below the conduction-band bottom. (+1/0) lies 1.86 eV above the valence-band top and 0.66 eV below the conduction-band bottom. (0/−1) lies 2.26 eV above the valence-band top and 0.26 eV below the conduction-band bottom.", "Counting from the valence-band top, the study from r²SCAN+rVV10's energies, in the same gap, has (+2/+1) at 1.62 eV; (+1/0) at 1.71 eV; (0/−1) at 2.18 eV; (−1/−2) at 2.49 eV.", "At a charge of +2, it has 4 Te at 2.88 Å and 4 Ag at 3.31 Å, where Ag had 4 Te at 2.88 Å and 4 Ag at 3.20 Å. At a charge of +1, with one unpaired electron and 66% of the atoms' spin on one Dy and one Ag, it has 4 Te at 2.93 to 2.95 Å and 4 Ag at 3.00 to 3.48 Å, where Ag had 4 Te at 2.88 Å and 4 Ag at 3.20 Å. At a charge of 0, it has 4 Te at 2.88 to 3.06 Å and 4 Ag at 2.99 to 3.43 Å, where Ag had 4 Te at 2.88 Å and 4 Ag at 3.20 Å (of which 1 Ag is now 3.57 Å away), and lies 0.4 Å off the site, and one Ag atom has moved 1.1 Å towards the defect's site. At a charge of −1, with one unpaired electron and 59% of the atoms' spin on one Dy and one Ag, it has 4 Te at 2.93 to 3.09 Å and 5 Ag at 3.01 to 3.57 Å, where Ag had 4 Te at 2.88 Å and 4 Ag at 3.20 Å, and lies 0.5 Å off the site, and one Ag atom has moved 1.0 Å towards the defect's site.", "In r²SCAN another spin lay about as low at a charge of −2. The hybrid wasn't run with that spin, so such a charge may be more stable than it seems here.", "The charge +1 is stable by only 0.08 eV, which is within this method's error, so it may not be stable at all. HSE06 often makes so wide a gap too narrow, by a few tenths of an eV or, in the widest, by over 2 eV, so levels may lie further from one edge or both than is given, and one just inside the true gap may be missed."]}, "run_times": {"this_property": ["Our DFT code, r²SCAN single point, 2 runs (8 atoms): 11 s (75 k-points) and 11 s (192 k-points) on 4 vCPUs (AMD EPYC).", "Our DFT code, r²SCAN single point with band energies, 2 runs (8 atoms, 75 k-points): 9 s (bands at 3 k-points) and 17 s (bands at 58 k-points) on 4 vCPUs (AMD EPYC).", "Our DFT code, HSE06 single point with band energies (8 atoms, 75 k-points, bands at 2 k-points): 44 s on 16 vCPUs (AMD EPYC).", "Our DFT code, r²SCAN single point with band energies (8 atoms, 147 k-points, bands at 4 k-points): 9 s on 4 vCPUs (AMD EPYC).", "Our DFT code, r²SCAN DFPT Γ-point phonons, permittivity and Born charges with their ground state (8 atoms, 72 k-points, further k-points of its own for the field's response): 36 s on 16 vCPUs (AMD EPYC).", "pydefect, finite-size charge corrections, 35 runs: 2 to 3 s each on 4 vCPUs, summing to 79 s.", "Its runs, timed or not, include those on the perfect crystal, and the semilocal search for the defect's structures."]}}